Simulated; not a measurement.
{"formula": "HgNiF6", "space_group": "R-3", "property": "band gap", "method": {"name": "HSE06, without phonons or spin–orbit coupling, but for the values that name the coupling", "program": "dft", "known_error": "In our tests on eight compounds of Cr, Fe, Co or Ni without moments, HSE06's gap was always wider than the measured one, by 0.5 to 2.3 eV, about as much as it lay above plain r²SCAN's."}, "notes": ["If this gap lies between the filled and the empty d levels of Ni, HSE06 may overstate it, since in pyrite it sets such levels over 1 eV farther apart than GW does (Zhang and Jiang, 2021, Front. Chem. 9, 747972).", "Coordinates of k are in the reciprocal axes of the conventional cell."], "values": {"band_gap_eV": 3.35, "gap_type": "direct", "valence_top_at": "zone-boundary point k = (0, 0.5, 1)", "conduction_bottom_at": "zone-boundary point k = (0, 0.5, 1)", "least_direct_gap_eV": 3.35, "band_gap_with_spin_orbit_eV": 3.3}, "structure": {"cell": {"a": 4.999, "c": 13.951}, "sites": [["Hg", "3a", 0, 0, 0], ["Ni", "3b", 0, 0, 0.5], ["F", "18f", 0.0302, 0.3042, 0.4262]], "relaxed_in": "r²SCAN+U (U = 2.4 eV on Ni)", "starting_structure": "a calculated one, made by putting other elements into a structure from the Materials Project or the Crystallography Open Database and relaxing it with the learned potential PET-OMat"}, "ground_state": {"method": "r²SCAN+U", "program": "dft", "energy_above_hull_meV_per_atom": 0, "band_gap_eV": 1.94, "band_gap_with_spin_orbit_eV": 1.87, "magnetic_order": "none"}, "notes_on_the_results": {"notes": ["The gap with spin–orbit coupling is HSE06's, less the 0.05 eV that the coupling takes from the gap in r²SCAN on this structure."]}, "run_times": {"this_property": ["HSE06 single point with band energies (8 atoms, 98 k-points, bands at 2 k-points): 12 s on 16 vCPUs (AMD EPYC).", "r²SCAN single point, 2 runs (8 atoms): 5 s (98 k-points) and 11 s (432 k-points) on 4 vCPUs (Intel Xeon).", "r²SCAN single point with band energies, 3 runs (8 atoms, 98 k-points): from 6 s (bands at 19 k-points) to 18 s (bands at 138 k-points) on 4 vCPUs (Intel Xeon), summing to 31 s.", "r²SCAN+SOC single point with band energies (8 atoms, 98 k-points, with a search for the band edges over many further k-points): 6 s on 16 vCPUs (Intel Xeon).", "Together these used 7.9 vCPU-minutes.", "Of these, the runs added for a hybrid functional (methods run: HSE06) used 3.2 vCPU-minutes.", "Of these, the runs added for a study of the band edges with spin–orbit coupling (methods run: r²SCAN, r²SCAN+SOC) used 4.7 vCPU-minutes.", "A calculation may also rest on runs that weren't added for it."]}}